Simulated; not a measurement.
{"property": "hyperfine couplings of a paramagnetic defect, as ESR and ENDOR would see them", "host": "monoclinic ZrO₂", "formula": "ZrO2", "defect": "Se on a site of O", "symbol": "Se_O", "charge": 3, "spin_S": "1/2", "lies_on": "site 2 of O's 2 kinds (3 Zr at a mean 2.09 Å in the crystal)", "method": "Every coupling is calculated by DFT, and not measured, in the plane-wave PAW program VASP 6.6.1 (a patched build), with the tensors as in Szász, Hornos, Marsman and Gali (Phys. Rev. B 88, 075202). Each is under its method's name: the screened hybrid HSE06; DD-PBE0, an unscreened hybrid with a share of 1/ε∞ = 0.206 of exact exchange (with ε∞ from r²SCAN in our DFT code); the meta-GGA r²SCAN; or the GGA PBEsol. With less exact exchange a trapped carrier tends to spread further. The cell has 144 sites, on r²SCAN's lattice from our DFT code, with the Γ point alone, a cutoff of 400 eV and the PAW files O, Se_GW and Zr_sv_GW. The starting structure and the spin came from an earlier search over sites, shapes and spins, in r²SCAN and HSE06 in our DFT code. HSE06 relaxed it at that spin, aiming at forces under 0.05 eV/Å. Each method was then made self-consistent at that one structure and spin, from HSE06's orbitals. The contact term includes VASP's perturbative term for the core's polarisation at O, which VASP finds with a GGA's potential in every method. It leaves out the frozen core's polarisation at Se and Zr. The calculation is scalar-relativistic, with no spin–orbit coupling, and so has no g shift and no orbital term. It has no vibrations either. Nuclear spins, moments and abundances are from EasySpin's table, after Stone (IAEA INDC(NDS)-0658 and 0650).", "lab_check": "For nuclei other than transition-metal guests' own, the method passed its check against 73 measured couplings of 45 centres: HSE06's median error in a coupling's size was 7%, with 65 within 30%. DD-PBE0's was 7%, r²SCAN's 10% and PBEsol's 19%. HSE06's median error in 16 measured quadrupole couplings' sizes was 8%, and 58 of 71 centres had the point group of their source's model. Signs weren't checked, and many of the measured values were read from abstracts or from others' tables. Another 8 measured centres have no finished calculation.", "known_error": "In tests in HSE06 on a few centres, the largest coupling of the atom with the most spin changed by up to 7% in a cell twice as large (5 centres, in SiC, AlN, Si₃N₄ and HfO₂), by up to 3% with a higher cutoff and finer grids (9 centres), and by under 1% when relaxed further (10). In the first two of those tests, weaker couplings changed by up to 11% and 6%. All of those were at the Γ point. For five more centres in smaller cells of InGaZnO₄, In₂O₃ and ZnO, three of them at a mean-value point, the higher cutoff and finer grids changed none by over 4%. In narrower gaps the spin reaches further, and the errors are larger: for Se⁺ in Si, in PBEsol, 512 sites on a mesh changed the nearest Si's coupling by about 20%, and a weaker one by over a factor of two. Each PAW file was tested on a few small radicals or free ions, against all-electron X2C in PySCF in the same functional, with the coupling's operator by our own code. Each isotope below has VASP's error in a for the worst test with s-like spin, and for the worst with pure p or d spin, whose a comes from polarisation alone, where there was such a test. Those errors are percentages of the all-electron HSE06 value, and a positive one lies on the side away from zero. With p or d spin, much of r²SCAN's and PBEsol's difference from HSE06 in a is this error in the core's treatment, so b and the atoms' spins compare the functionals more fairly. The field gradients weren't tested in that way. Quadrupole couplings of B, Zn, Ga, Ge and In may be somewhat off. Searching 47 defects again, with three times the random moves, found a state that was over 0.1 eV lower at 5 of their 154 stable charges (3%), all in oxides.", "definitions": "Couplings are for H = S·A·I, with the state's whole spin S, and include the sign of the isotope's magnetic moment. The isotropic part a is the contact term. The axial part b is half of the dipolar principal value of largest size, so an axial tensor has a + 2b along its axis and a − b across it. At g = 2, 28.0 MHz splits a line by 1 mT. Vzz is the electric field gradient's principal value of largest size, and η is |Vxx − Vyy|/|Vzz|. In the methods other than HSE06, b and Vzz are from the principal values whose axes lie nearest to HSE06's. An atom's spin is the net spin, in electrons, of all the space that is nearer to it than to any other atom, so a vacancy's is shared among its neighbours. The parts by angular momentum are those within its PAW sphere, which misses much of a diffuse orbital and can take in some of a neighbour's. Places are in Å from the defect's middle. They and the axes are in the Cartesian frame of the primitive cell below. A small v is a vacancy.", "notes": ["In the search this charge was never the lowest, at any Fermi level in the gap, so it would be seen only out of equilibrium, as after light or irradiation.", "A small a of Zr is rough, and wasn't used in finding the point group. The couplings were calculated with VASP's fine grid doubled. "], "structure_in_HSE06": {"in_words": "One Se lies between the sites, with 2 O at 1.90 to 2.04 Å and 4 Zr at 2.58 to 3.03 Å. A 3-fold site of O is empty, 1.57 Å from the Se.", "atoms_as_element_x_y_z_spin": ["Se 0.31 -0.68 -0.25 0.48", "O 0.13 -1.91 1.19 0.09", "O 0.14 -0.14 -2.21 0.11", "Zr 1.61 1.88 0.56 0.04", "Zr -1.19 1.49 -1.75 0.01", "Zr -1.87 -0.94 1.11 0.01", "O -2.54 0.27 -0.59 0.00", "O 0.60 2.36 -1.24 0.02", "O 0.69 -2.85 -1.41 0.13", "O -0.73 -0.05 2.65 0.01", "Zr 2.02 -1.29 -2.15 0.00", "O 2.71 0.29 -0.75 0.01", "O 0.21 3.15 1.29 0.00", "O 2.09 0.30 1.88 0.03", "O -2.15 2.89 -0.46 0.00"]}, "spin_on_all_atoms_by_element": {"HSE06": {"O": 0.46, "Se": 0.48, "Zr": 0.06}, "DD-PBE0": {"O": 0.46, "Se": 0.47, "Zr": 0.07}, "r²SCAN": {"O": 0.48, "Se": 0.46, "Zr": 0.07}, "PBEsol": {"O": 0.48, "Se": 0.43, "Zr": 0.09}}, "isotopes": {"⁷⁷Se": {"I": "1/2", "γ/2π_MHz/T": 8.157, "natural_abundance_percent": 7.63, "tests_on_radicals": {"with s-like spin": {"all_electron_a_in_HSE06_MHz": 1098, "VASP's_error_percent": {"HSE06": 2, "r²SCAN": -3, "PBEsol": 5}}, "with pure p spin": {"all_electron_a_in_HSE06_MHz": -26.3, "VASP's_error_percent": {"HSE06": 36, "r²SCAN": 220, "PBEsol": -86}}, "VASP's_error_in_b_in_HSE06_percent": 2}}, "¹⁷O": {"I": "5/2", "γ/2π_MHz/T": -5.774, "Q_barn": -0.0256, "natural_abundance_percent": 0.038, "tests_on_radicals": {"with s-like spin": {"all_electron_a_in_HSE06_MHz": -275, "VASP's_error_percent": {"HSE06": 3, "r²SCAN": 15, "PBEsol": 6}}, "with pure p spin": {"all_electron_a_in_HSE06_MHz": -58.8, "VASP's_error_percent": {"HSE06": 5, "r²SCAN": 69, "PBEsol": 19}}, "VASP's_error_in_b_in_HSE06_percent": 2}}, "⁹¹Zr": {"I": "5/2", "γ/2π_MHz/T": -3.975, "Q_barn": -0.176, "natural_abundance_percent": 11.22, "tests_on_radicals": {"with pure d spin": {"all_electron_a_in_HSE06_MHz": 241, "VASP's_error_percent": {"HSE06": 16, "r²SCAN": 58}}, "with s-like spin": {"all_electron_a_in_HSE06_MHz": -255, "VASP's_error_percent": {"HSE06": -12, "r²SCAN": -9, "PBEsol": -10}}, "VASP's_error_in_b_in_HSE06_percent": 0}}}, "about_the_shells": "No symmetry was imposed on the runs. The approximate point group has those of the crystal's operations that keep the nearby atoms within 0.07 Å (0.2 Å in a flexible network, if its bonds match), and the main spins and their couplings within 15%, in HSE06 or on a mesh if one was run. Spins and tensors are averaged over it, since the supercell and its k-point often have less symmetry than the defect. Where they split like nuclei by more than that, the group found is too low. A shell is the nuclei of one element that lie about as far from the defect's middle and whose principal values match within about 5% of the largest, by symmetry or by chance. Its values are their mean, and its place, neighbours and axis are those of one of them. Only the defect's own atoms, those with the most spin and the most strongly coupled are given, and none that lies nearly as close to the defect's image in the next cell. The values are for one frozen structure, whose spin can be gathered on fewer atoms than ESR finds. A real centre that hops or tunnels between like distortions shows their average, and one on another of the host's sites may differ.", "approximate_point_group": "C1", "shells": [{"nucleus": "⁷⁷Se", "count": 1, "role": "the defect's own and the one with the most spin in HSE06", "place_Å": "0.31 -0.68 -0.25", "neighbours": "2 O at 1.90 to 2.04 Å and 4 Zr at 2.58 to 3.03 Å", "spin_on_each_atom": {"HSE06": 0.482, "DD-PBE0": 0.474, "r²SCAN": 0.458, "PBEsol": 0.428}, "spin_in_its_sphere_in_HSE06": {"s": 0.033, "p": 0.311, "d": 0.011}, "isotropic_a_MHz": {"HSE06": 869, "DD-PBE0": 832, "r²SCAN": 858, "PBEsol": 737}, "axial_b_MHz": {"HSE06": 278, "DD-PBE0": 273, "r²SCAN": 265, "PBEsol": 240}, "principal_values_in_HSE06_MHz": [1424, 609, 574], "axis_of_b_in_HSE06": "0.41 0.79 0.47"}, {"nucleus": "¹⁷O", "count": 1, "place_Å": "0.69 -2.85 -1.41", "from_the_nearest_atom_with_the_most_spin_Å": 2.49, "neighbours": "3 Zr at 2.07 to 2.18 Å", "spin_on_each_atom": {"HSE06": 0.135, "DD-PBE0": 0.134, "r²SCAN": 0.136, "PBEsol": 0.13}, "spin_in_its_sphere_in_HSE06": {"s": 0.005, "p": 0.113}, "isotropic_a_MHz": {"HSE06": -32.1, "DD-PBE0": -29.9, "r²SCAN": -36.1, "PBEsol": -20.4}, "core's_part_of_a_in_HSE06_MHz": 18.7, "axial_b_MHz": {"HSE06": -22.1, "DD-PBE0": -21.9, "r²SCAN": -22.0, "PBEsol": -19.8}, "principal_values_in_HSE06_MHz": [-76.2, -10.1, -9.92], "axis_of_b_in_HSE06": "-0.30 0.82 0.48", "quadrupole_coupling_eQVzz/h_MHz": {"HSE06": -1.61, "DD-PBE0": -1.64, "r²SCAN": -1.7, "PBEsol": -1.74}, "η_in_HSE06": 0.83}, {"nucleus": "¹⁷O", "count": 1, "place_Å": "0.14 -0.14 -2.21", "from_the_nearest_atom_with_the_most_spin_Å": 2.04, "neighbours": "1 Se at 2.04 Å and 3 Zr at 2.15 to 2.35 Å", "spin_on_each_atom": {"HSE06": 0.109, "DD-PBE0": 0.108, "r²SCAN": 0.108, "PBEsol": 0.1}, "spin_in_its_sphere_in_HSE06": {"s": 0.003, "p": 0.089}, "isotropic_a_MHz": {"HSE06": -24.0, "DD-PBE0": -22.5, "r²SCAN": -28.7, "PBEsol": -16.7}, "core's_part_of_a_in_HSE06_MHz": 14.9, "axial_b_MHz": {"HSE06": -18.5, "DD-PBE0": -18.2, "r²SCAN": -18.1, "PBEsol": -15.6}, "principal_values_in_HSE06_MHz": [-61.0, -6.31, -4.63], "axis_of_b_in_HSE06": "0.26 0.69 -0.68", "quadrupole_coupling_eQVzz/h_MHz": {"HSE06": -5.12, "DD-PBE0": -5.06, "r²SCAN": -5.12, "PBEsol": -4.66}, "η_in_HSE06": 0.57}, {"nucleus": "¹⁷O", "count": 1, "place_Å": "0.13 -1.91 1.19", "from_the_nearest_atom_with_the_most_spin_Å": 1.9, "neighbours": "1 Se at 1.90 Å and 3 Zr at 2.23 to 2.26 Å", "spin_on_each_atom": {"HSE06": 0.086, "DD-PBE0": 0.085, "r²SCAN": 0.086, "PBEsol": 0.081}, "spin_in_its_sphere_in_HSE06": {"s": 0.003, "p": 0.069}, "isotropic_a_MHz": {"HSE06": -21.7, "DD-PBE0": -20.9, "r²SCAN": -27.0, "PBEsol": -18.3}, "core's_part_of_a_in_HSE06_MHz": 11.6, "axial_b_MHz": {"HSE06": -15.7, "DD-PBE0": -15.5, "r²SCAN": -15.6, "PBEsol": -13.5}, "principal_values_in_HSE06_MHz": [-53.2, -7.55, -4.29], "axis_of_b_in_HSE06": "0.22 -0.16 0.96", "quadrupole_coupling_eQVzz/h_MHz": {"HSE06": -6.3, "DD-PBE0": -6.22, "r²SCAN": -6.3, "PBEsol": -5.65}, "η_in_HSE06": 0.2}, {"nucleus": "⁹¹Zr", "count": 1, "place_Å": "1.61 1.88 0.56", "from_the_nearest_atom_with_the_most_spin_Å": 2.98, "neighbours": "6 O at 2.03 to 2.33 Å and 1 Se at 2.98 Å", "spin_on_each_atom": {"HSE06": 0.045, "DD-PBE0": 0.046, "r²SCAN": 0.045, "PBEsol": 0.05}, "spin_in_its_sphere_in_HSE06": {"s": 0.003, "p": 0.003, "d": 0.013}, "isotropic_a_MHz": {"HSE06": -7.79, "DD-PBE0": -7.26, "r²SCAN": -8.28, "PBEsol": -8.05}, "axial_b_MHz": {"HSE06": -5.25, "DD-PBE0": -5.33, "r²SCAN": -5.55, "PBEsol": -5.64}, "principal_values_in_HSE06_MHz": [-18.3, -2.99, -2.1], "axis_of_b_in_HSE06": "0.67 0.73 0.14", "quadrupole_coupling_eQVzz/h_MHz": {"HSE06": -55.6, "DD-PBE0": -55.3, "r²SCAN": -54.7, "PBEsol": -52.3}, "η_in_HSE06": 0.79}, {"nucleus": "¹⁷O", "count": 1, "place_Å": "2.09 0.30 1.88", "from_the_nearest_atom_with_the_most_spin_Å": 2.94, "neighbours": "4 Zr at 2.12 to 2.31 Å", "spin_on_each_atom": {"HSE06": 0.026, "DD-PBE0": 0.027, "r²SCAN": 0.028, "PBEsol": 0.03}, "spin_in_its_sphere_in_HSE06": {"s": 0.001, "p": 0.019}, "isotropic_a_MHz": {"HSE06": -6.59, "DD-PBE0": -6.27, "r²SCAN": -7.84, "PBEsol": -4.71}, "core's_part_of_a_in_HSE06_MHz": 3.09, "axial_b_MHz": {"HSE06": -3.9, "DD-PBE0": -3.96, "r²SCAN": -4.17, "PBEsol": -4.27}, "principal_values_in_HSE06_MHz": [-14.4, -2.71, -2.67], "axis_of_b_in_HSE06": "0.72 0.47 0.51", "quadrupole_coupling_eQVzz/h_MHz": {"HSE06": -0.69, "DD-PBE0": -0.7, "r²SCAN": -0.73, "PBEsol": -0.77}, "η_in_HSE06": 0.81}, {"nucleus": "¹⁷O", "count": 1, "place_Å": "-2.26 -2.35 -0.41", "from_the_nearest_atom_with_the_most_spin_Å": 3.07, "neighbours": "4 Zr at 2.11 to 2.33 Å", "spin_on_each_atom": {"HSE06": 0.017, "DD-PBE0": 0.017, "r²SCAN": 0.018, "PBEsol": 0.019}, "spin_in_its_sphere_in_HSE06": {"s": 0.001, "p": 0.01}, "isotropic_a_MHz": {"HSE06": -4.41, "DD-PBE0": -4.26, "r²SCAN": -5.57, "PBEsol": -3.45}, "core's_part_of_a_in_HSE06_MHz": 1.66, "axial_b_MHz": {"HSE06": -2.24, "DD-PBE0": -2.27, "r²SCAN": -2.52, "PBEsol": -2.47}, "principal_values_in_HSE06_MHz": [-8.89, -2.18, -2.15], "axis_of_b_in_HSE06": "0.77 0.58 -0.27", "quadrupole_coupling_eQVzz/h_MHz": {"HSE06": -0.94, "DD-PBE0": -0.93, "r²SCAN": -0.93, "PBEsol": -0.91}, "η_in_HSE06": 0.21}, {"nucleus": "⁹¹Zr", "count": 1, "place_Å": "0.98 -1.24 3.17", "from_the_nearest_atom_with_the_most_spin_Å": 3.54, "neighbours": "7 O at 2.03 to 2.30 Å and 1 Se at 3.54 Å", "spin_on_each_atom": {"HSE06": 0.004, "DD-PBE0": 0.004, "r²SCAN": 0.005, "PBEsol": 0.006}, "spin_in_its_sphere_in_HSE06": {"s": 0.001, "p": 0.001, "d": 0.002}, "isotropic_a_MHz": {"HSE06": -4.49, "DD-PBE0": -4.6, "r²SCAN": -4.72, "PBEsol": -5.0}, "axial_b_MHz": {"HSE06": -1.39, "DD-PBE0": -1.41, "r²SCAN": -1.42, "PBEsol": -1.55}, "principal_values_in_HSE06_MHz": [-7.26, -3.36, -2.86], "axis_of_b_in_HSE06": "0.27 0.25 0.93", "quadrupole_coupling_eQVzz/h_MHz": {"HSE06": 25.9, "DD-PBE0": 25.9, "r²SCAN": 25.7, "PBEsol": 25.6}, "η_in_HSE06": 0.9}], "agreement_between_methods": {"about": "Each is against HSE06. The overlap is 1 − Σ|s − s′|/Σ(|s| + |s′|) over all atoms, and is 1 where their spins are the same. The counts and the mean are over the shells above that have a principal value of 5 MHz or more in HSE06, and the mean is of the changes' sizes, in the principal value whose axis lies nearest to that of HSE06's largest. DD-PBE0 has nearly HSE06's share of exact exchange in this host, so their agreement is little test.", "DD-PBE0": {"overlap_of_the_atoms'_spins": 0.99, "shells_with_the_same_sign_of_a": "8 of 8", "same_strongest_shell": true, "mean_change_in_the_largest_principal_value_percent": 2}, "r²SCAN": {"overlap_of_the_atoms'_spins": 0.97, "shells_with_the_same_sign_of_a": "8 of 8", "same_strongest_shell": true, "mean_change_in_the_largest_principal_value_percent": 8}, "PBEsol": {"overlap_of_the_atoms'_spins": 0.93, "shells_with_the_same_sign_of_a": "8 of 8", "same_strongest_shell": true, "mean_change_in_the_largest_principal_value_percent": 13}}, "host_crystal": {"space_group": "P2_1/c", "primitive_cell_Å": ["5.1534 0.0000 -0.0098", "0.0000 5.2249 0.0000", "-0.8617 0.0000 5.2606"], "supercell_matrix": [[-1, -2, -1], [1, -2, 1], [-2, 1, 1]], "nearest_image_Å": 12.5}, "run_times": ["a rough start in PBEsol or PBEsol+U, an HSE06 relaxation, and the couplings in HSE06 and then in the three other methods, in VASP (144 atoms): 13,358 s on 16 vCPUs (AMD EPYC)."]}